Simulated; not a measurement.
{"formula": "Cs3ScSe3", "space_group": "C2/m", "property": "band gap", "method": {"name": "HSE06, without phonons or spin–orbit coupling, but for the values that name the coupling", "program": "dft", "known_error": "In our tests on 150 semiconductors to which it gave 1 to 4 eV, HSE06 missed the measured gap by 0.3 eV on average, and was up to about 1 eV too narrow in ionic ones."}, "notes": ["Coordinates of k are in the reciprocal axes of the conventional cell."], "structure": {"cell": {"a": 9.542, "b": 14.12, "c": 8.723, "beta": 103.28}, "sites": [["Cs", "4g", 0, 0.1738, 0], ["Cs", "4h", 0, 0.2638, 0.5], ["Cs", "4i", 0.3822, 0, 0.1409], ["Sc", "4i", 0.1642, 0, 0.6463], ["Se", "4i", 0.1058, 0, 0.339], ["Se", "8j", 0.2082, 0.3551, 0.223]], "relaxed_in": "r²SCAN+rVV10", "starting_structure": "a calculated one from the Open Quantum Materials Database"}, "values": {"band_gap_eV": 3.2, "gap_type": "indirect, but nearly direct", "valence_top_at": "zone-boundary point k = (0, 1, 0)", "conduction_bottom_at": "Γ", "least_direct_gap_eV": 3.21, "least_direct_gap_at": "zone-boundary point k = (0, 1, 0)", "band_gap_with_spin_orbit_eV": 3.17}, "ground_state": {"method": "r²SCAN+rVV10", "program": "dft", "energy_above_hull_meV_per_atom": 0, "band_gap_eV": 2.55, "magnetic_order": "none"}, "notes_on_the_results": {"notes": ["The gap with spin–orbit coupling is HSE06's, less the 0.03 eV that the coupling takes from the gap in r²SCAN on this structure."]}, "run_times": {"this_property": ["HSE06 single point with band energies (14 atoms, 3×3×3 k-mesh, bands at 5 k-points): 26 s on 32 vCPUs (Intel Xeon).", "r²SCAN single point (14 atoms, 16 k-points): 6 s on 4 vCPUs (AMD EPYC).", "r²SCAN single point (14 atoms, 84 k-points): 15 s on 16 vCPUs (Intel Xeon).", "r²SCAN single point with band energies (14 atoms, 16 k-points, bands at 52 k-points): 16 s on 16 vCPUs (Intel Xeon).", "r²SCAN single point with band energies (14 atoms, 16 k-points, bands at 10 k-points): 9 s on 4 vCPUs (AMD EPYC).", "r²SCAN+SOC single point with band energies (14 atoms, 16 k-points, with a search for the band edges over many further k-points): 45 s on 16 vCPUs (Intel Xeon).", "Together these used 35 vCPU-minutes.", "Of these, the runs added for a study of the band edges with spin–orbit coupling (methods run: r²SCAN, r²SCAN+SOC) used 21 vCPU-minutes.", "A calculation may also rest on runs that weren't added for it."]}}